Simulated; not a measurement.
{"title": "Cd dissolved in Pd₂Si", "series": ["Cd in silicides, between the sites", "Cd in silicides, on a metal's site", "Cd in silicides, on a non-metal's site", "Guests in Pd₂Si, between the sites", "Guests in Pd₂Si, on the Pd site", "Guests in Pd₂Si, on the Si site"], "method": "Plane-wave PAW DFT in our DFT code, in a neutral periodic cell of the ideal crystal, of fixed size, at 0 K, with no zero-point energy or spin–orbit coupling. The learned potential PET-OMat-S 1.0 proposed starting structures, and gives none of the values. r²SCAN relaxed them with quicker settings: a 2×2×2 k-mesh, a smearing of 0.2 eV, coarser grids, larger cores for a host's late metals, and plane waves that fade out around 390 eV. r²SCAN's energies are single points at those structures, on a 6×6×5 mesh (interpolated from a coarser one) with that cutoff at 390 eV and a search for lower electronic and magnetic states, and are extrapolated from a smearing of 0.1 eV to none. PBEsol, RPBE and optB86b-vdW gave single points on the coarse mesh, with spin only where r²SCAN has moments and with those structures stretched to each one's own lattice, and take r²SCAN's correction for the mesh.", "definitions": "A solution energy is that of putting one guest atom in the crystal, and is positive where that costs energy. The guest comes from hexagonal close-packed Cd. A removed host atom goes to a reservoir at either of two limits. Each is where the host meets that pure element (face-centred cubic Pd; diamond-cubic Si) or, if that comes first, where the other element's vacancies cost nothing. Each method has its own limits, which are named as in r²SCAN. These are outer bounds, which ignore antisites, the host's other compounds and any that the guest would form. A relaxation volume is by how much the defect would swell the crystal at a fixed shape (which the bulk modulus also assumes), from the cell's pressure. The strain energy is roughly what that swelling would take off the solution energy, and hasn't been taken off. A route's highest saddle includes the making of any vacancy, and so is its activation energy in equilibrium, along its easiest direction. Routes and sites that aren't listed aren't compared, and may be lower.", "known_errors": "These solution energies haven't been checked against measurements. Interstitials' barriers in compounds haven't been checked against measurements. In compounds, activation energies were on average 51% off the measured ones, and 9 of 10 were too high. That misses our mark for the values. In tests, a final mesh 1.6 times as dense moved 9 solution energies by 0.03 eV on average (0.9% of their size, and 0.06 eV at most). Cells of twice the size moved 15 solution energies by 0.05 eV on average (1.4% of their size, and 0.19 eV at most). VASP in our DFT code's place moved 9 solution energies by 0.01 eV on average (0.3% of their size, and 0.03 eV at most).", "doubts": ["Some of these results are doubtful; see the notes after them."], "host": {"name": "Pd₂Si", "structure": "Fe₂P type", "space_group": "P-62m (189)", "r²SCAN lattice constants, Å": [6.468, 6.468, 3.505], "r²SCAN bulk modulus, GPa": 194, "supercell": "108 sites, at least 11.2 Å from their images", "formation energy, eV per atom": {"r²SCAN": -0.69, "PBEsol": -0.76, "RPBE": -0.66, "optB86b-vdW": -0.67}, "r²SCAN mean Bader charges, e": {"Pd": -0.39, "Si": 0.78}, "r²SCAN chemical potentials, in eV from the pure elements'": {"Pd-rich": {"Pd": 0.0, "Si": -2.08}, "Si-rich": {"Pd": -1.04, "Si": 0.0}}}, "sites": {"on the Pd site": {"solution energy, eV": {"against pure Pd": {"r²SCAN": 1.06, "PBEsol": 1.07, "RPBE": 1.07, "optB86b-vdW": 1.05}, "Pd-rich": {"r²SCAN": 1.06, "PBEsol": 1.07, "RPBE": 1.07, "optB86b-vdW": 1.05}, "Si-rich": {"r²SCAN": 0.02, "PBEsol": -0.08, "RPBE": 0.08, "optB86b-vdW": 0.04}}, "agreement": "r²SCAN, PBEsol, RPBE and optB86b-vdW put its value against pure Pd from 1.05 to 1.07 eV, a spread of 2% of r²SCAN's value.", "in r²SCAN": {"guest's nearest atoms' distances, Å": {"Pd": [2.76, 2.76, 2.84, 2.84, 2.84, 2.85, 3.34, 3.36, 3.39, 3.41, 3.52, 3.52], "Si": [2.77, 2.85, 2.85, 2.85, 2.85]}, "guest's Bader charge, e": 0.54, "guest's Bader volume, Å³": 14.8, "guest's moment, μB": 0.0, "relaxation volume, Å³": 5.6, "those distances in the perfect crystal, Å": {"Si": [2.55, 2.65, 2.65, 2.65, 2.65], "Pd": [2.82, 2.82, 2.85, 2.85, 2.85, 2.85]}, "guest's distance from the site, Å": 0.06, "largest move of a host atom, Å": 0.24, "strain energy of the fixed cell, eV": 0.01, "atoms around the guest (x y z from it, Å)": "Pd 2.11 0.00 -1.78; Pd 2.11 0.00 1.78; Si -2.77 0.01 0.00; Pd -1.74 -1.46 -1.71; Pd -1.74 -1.46 1.71; Pd -1.73 1.47 1.71; Si 0.65 -1.94 -1.97; Si 0.64 -1.95 1.98; Pd -1.73 1.47 -1.71; Si 0.65 1.96 1.96; Si 0.66 1.96 -1.96; Pd 2.51 2.19 0.00; Pd 2.54 -2.19 0.00; Pd -0.54 -3.34 0.00; Pd -0.55 3.36 0.00", "each Wyckoff site's energy over the lowest, with the quicker settings, eV": [["3f", 0.92], ["3g", 0.0]]}}, "on the Si site": {"solution energy, eV": {"against pure Si": {"r²SCAN": 0.97, "PBEsol": 1.43, "RPBE": 1.03, "optB86b-vdW": 1.12}, "Pd-rich": {"r²SCAN": -1.11, "PBEsol": -0.86, "RPBE": -0.96, "optB86b-vdW": -0.9}, "Si-rich": {"r²SCAN": 0.97, "PBEsol": 1.43, "RPBE": 1.03, "optB86b-vdW": 1.12}}, "agreement": "r²SCAN, PBEsol, RPBE and optB86b-vdW put its value against pure Si from 0.97 to 1.43 eV, a spread of 47% of r²SCAN's value.", "in r²SCAN": {"guest's nearest atoms' distances, Å": {"Pd": [2.62, 2.62, 2.62, 2.81, 2.81, 2.81, 2.81, 2.82, 2.82], "Si": [3.33, 3.33]}, "guest's Bader charge, e": 0.43, "guest's Bader volume, Å³": 15.2, "guest's moment, μB": 0.0, "relaxation volume, Å³": 9.3, "those distances in the perfect crystal, Å": {"Pd": [2.41, 2.41, 2.41, 2.65, 2.65, 2.65, 2.65, 2.65, 2.65]}, "guest's distance from the site, Å": 0.0, "largest move of a host atom, Å": 0.21, "strain energy of the fixed cell, eV": 0.03, "atoms around the guest (x y z from it, Å)": "Pd 1.64 -2.03 0.00; Pd -2.58 -0.41 0.00; Pd 0.94 2.44 0.00; Pd -0.72 -2.06 1.78; Pd -0.72 -2.06 -1.78; Pd -1.43 1.65 -1.78; Pd -1.43 1.65 1.78; Pd 2.15 0.41 1.78; Pd 2.15 0.41 -1.78; Si 0.00 0.00 -3.33; Si 0.00 0.00 3.33", "each Wyckoff site's energy over the lowest, with the quicker settings, eV": [["2c", 0.0], ["1b", 1.34]]}}, "added, as an interstitial": {"solution energy, eV": {"r²SCAN": 0.64, "PBEsol": 0.87, "RPBE": 0.66, "optB86b-vdW": 0.77}, "agreement": "r²SCAN, PBEsol, RPBE and optB86b-vdW put it from 0.64 to 0.87 eV, a spread of 36% of r²SCAN's value.", "in r²SCAN": {"form": "The guest lies off the sites, 1.75 Å from the nearest. Empty or shared sites: Si (1.8 Å from the guest), Si (1.8 Å from the guest). An atom of Si (2.7 Å from the guest) lies off the sites, 2.36 Å from an atom of Pd. An atom of Si (2.7 Å from the guest) lies off the sites, 2.36 Å from an atom of Pd.", "guest's nearest atoms' distances, Å": {"Pd": [2.59, 2.59, 2.59, 2.89, 2.89, 2.89, 2.89, 2.89, 2.89], "Si": [2.75, 2.75]}, "guest's Bader charge, e": 0.39, "guest's Bader volume, Å³": 14.8, "guest's moment, μB": 0.0, "relaxation volume, Å³": 22.5, "atoms around the guest (x y z from it, Å)": "Pd -0.69 2.50 0.00; Pd 2.51 -0.66 0.00; Pd -1.82 -1.84 0.00; Si 0.00 -0.01 -2.75; Si 0.00 -0.01 2.75; Pd 1.47 1.74 -1.78; Pd 1.47 1.74 1.78; Pd -2.24 0.40 -1.78; Pd -2.24 0.40 1.78; Pd 0.77 -2.14 -1.78; Pd 0.77 -2.14 1.78", "strain energy of the fixed cell, eV": 0.2}}}, "compared": {"Pd-rich": {"lowest of these sites": {"r²SCAN": "Si site", "PBEsol": "Si site", "RPBE": "Si site", "optB86b-vdW": "Si site"}, "each route's highest saddle over the guest on its lowest site, eV": {"as an interstitial": {"r²SCAN": 5.55, "PBEsol": 5.8, "RPBE": 5.12, "optB86b-vdW": 5.49}, "by Pd vacancies": {"r²SCAN": 4.89, "PBEsol": 4.94, "RPBE": 4.48, "optB86b-vdW": 4.75}}, "lowest of these routes": {"r²SCAN": "by Pd vacancies", "PBEsol": "by Pd vacancies", "RPBE": "by Pd vacancies", "optB86b-vdW": "by Pd vacancies"}}, "Si-rich": {"lowest of these sites": {"r²SCAN": "Pd site", "PBEsol": "Pd site", "RPBE": "Pd site", "optB86b-vdW": "Pd site"}, "each route's highest saddle over the guest on its lowest site, eV": {"as an interstitial": {"r²SCAN": 4.41, "PBEsol": 5.02, "RPBE": 4.08, "optB86b-vdW": 4.55}, "by Pd vacancies": {"r²SCAN": 1.68, "PBEsol": 1.87, "RPBE": 1.46, "optB86b-vdW": 1.79}}, "lowest of these routes": {"r²SCAN": "by Pd vacancies", "PBEsol": "by Pd vacancies", "RPBE": "by Pd vacancies", "optB86b-vdW": "by Pd vacancies"}}}, "notes_on_the_results": {"doubts": ["The route as an interstitial has doubts, which its own record lists."]}, "run_times": ["r²SCAN relaxation of the perfect supercell, in our DFT code (108 atoms): 83 s on 16 vCPUs (AMD EPYC).", "r²SCAN single points at the full cutoff, on the fine mesh with a search for lower electronic states, and on the coarse mesh, in our DFT code, 6 runs (108 to 109 atoms): 26 to 34 s each on one H100.", "single points in PBEsol, RPBE, optB86b-vdW, in our DFT code, 4 runs (108 to 109 atoms): 10 to 18 s each on one H100.", "relaxations of a reference crystal or molecule in each functional, in our DFT code, 8 runs (1 to 9 atoms): 5 to 43 s each on 8 vCPUs (AMD EPYC, AMD EPYC 9755, Intel Xeon, Intel Xeon 6975P-C).", "a search for single sites' forms with the learned potential PET-OMat-S 1.0, which only proposes structures, 2 runs (108 atoms): 116 to 128 s each on 4 vCPUs (AMD EPYC).", "r²SCAN relaxations of one site, in our DFT code, 2 runs (108 atoms): 193 to 199 s each on 8 vCPUs (AMD EPYC 9755).", "a search for forms and paths with the learned potential PET-OMat-S 1.0, which only proposes structures, 2 runs (109 atoms): 1,010 to 1,875 s each on 8 vCPUs (AMD EPYC).", "a stretch of the search for the lowest path, which is many r²SCAN relaxations and elastic bands, in our DFT code, 2 runs (109 atoms): 657 to 711 s each on one H100.", "a search for forms and paths with the learned potential PET-MAD-S 1.6, which only proposes structures (109 atoms): 2,620 s on 8 vCPUs (AMD EPYC)."]}